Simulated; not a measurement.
{"material": "amorphous Ge₂₁Se₆₈Te₁₁", "nominal_atomic_percent": {"Ge": 21.0, "Se": 68.0, "Te": 11.0}, "how_its_cells_were_made": "A learned potential (a NEP) cooled 6 melts of about 100 atoms (starting temperature 1200 K) at 0.7 K/ps, under 0.3 GPa, and another, PET-MAD, annealed them. VASP, in r²SCAN+rVV10 without spin, then relaxed each glass's atoms and volume at 0 K. The melts were cooled under a load, which was chosen to bring six trial glasses near their measured densities. So fast a quench leaves more disorder than a real glass has, and the composition may really crystallise or unmix.", "cell": "Number 3 of 6. One cell's values scatter about the glass's.", "atoms_in_the_cell": {"Ge": 21, "Se": 68, "Te": 11}, "structure": {"method": "A learned potential's quench, last relaxed in r²SCAN+rVV10 by our DFT code.", "cubic_cell_side_angstrom": 14.71, "positions_angstrom": {"Ge": [[11.94, 7.56, 2.87], [6.98, 0.36, 4.75], [4.74, 6.6, 7.24], [3.93, 14.2, 11.13], [3.12, 9.04, 0.77], [9.59, 2.92, 5.35], [7.37, 12.09, 5.56], [9.95, 2.98, 12.44], [2.07, 4.7, 5.84], [6.45, 8.85, 14.23], [8.31, 5.92, 6.82], [2.08, 5.53, 14.18], [3.79, 2.83, 12.44], [10.57, 3.77, 8.76], [4.01, 10.94, 12.62], [12.43, 13.31, 11.32], [7.6, 8.4, 9.28], [10.24, 4.93, 0.79], [10.68, 10.89, 2.04], [6.9, 2.88, 12.69], [14.25, 11.86, 8.81]], "Se": [[8.28, 4.42, 8.67], [1.39, 8.08, 10.93], [1.03, 10.33, 7.82], [7.63, 1.99, 6.36], [8.48, 10.07, 14.03], [9.08, 8.07, 7.45], [2.59, 0.8, 12.64], [14.53, 3.0, 0.27], [2.78, 14.29, 1.71], [3.84, 6.76, 0.48], [11.39, 2.52, 6.87], [2.6, 6.34, 4.18], [11.86, 5.76, 9.14], [5.39, 12.47, 13.82], [13.81, 11.38, 11.1], [8.62, 3.5, 1.84], [5.48, 9.8, 6.73], [6.78, 9.97, 4.7], [10.92, 2.14, 10.43], [8.69, 13.48, 4.15], [8.78, 7.93, 11.33], [1.77, 9.41, 2.7], [5.11, 14.35, 1.6], [0.27, 14.11, 8.5], [11.57, 13.03, 1.59], [13.84, 4.86, 10.04], [11.63, 13.9, 9.11], [2.06, 10.25, 13.76], [3.24, 4.91, 7.91], [9.99, 2.06, 3.12], [3.04, 12.02, 10.75], [8.35, 4.7, 12.31], [8.52, 1.21, 13.15], [2.02, 3.69, 1.02], [5.49, 2.73, 10.76], [14.53, 3.32, 8.32], [10.79, 12.75, 12.93], [11.62, 3.8, 13.87], [0.2, 7.03, 14.4], [6.29, 5.93, 5.59], [14.64, 13.93, 13.82], [9.99, 8.28, 4.05], [6.09, 13.81, 12.01], [5.49, 13.52, 5.79], [3.16, 11.02, 3.73], [6.98, 6.59, 0.06], [13.87, 7.62, 4.25], [5.2, 3.21, 14.33], [5.25, 9.98, 1.25], [8.61, 11.92, 7.59], [11.99, 5.25, 2.38], [9.36, 7.08, 0.21], [2.15, 13.13, 3.69], [5.31, 8.99, 12.11], [14.16, 7.4, 12.2], [9.78, 5.29, 5.1], [2.41, 4.74, 11.96], [3.6, 8.49, 6.3], [8.41, 11.25, 1.36], [2.69, 2.67, 4.72], [4.0, 0.59, 9.01], [13.53, 1.99, 4.07], [13.65, 0.47, 12.09], [10.86, 10.44, 4.38], [5.68, 6.97, 9.38], [9.43, 11.77, 11.22], [13.23, 12.92, 3.26], [12.04, 11.92, 7.91]], "Te": [[0.28, 8.0, 8.67], [0.51, 5.78, 2.85], [14.11, 0.71, 1.2], [14.25, 4.9, 6.34], [0.87, 1.16, 5.53], [10.63, 9.56, 10.75], [5.85, 1.68, 2.89], [12.06, 9.09, 0.76], [7.03, 10.99, 9.35], [12.39, 14.61, 4.97], [2.61, 13.76, 7.52]]}}, "density": {"method": "The volume that VASP's r²SCAN+rVV10 gave after the learned potential's quench.", "known_error": "It was about 4% under the measured density in 32 chalcogenide glasses and films.", "g_per_cm3": 4.33}, "thermal_conductivity": {"method": "Calculated by the harmonic theory of Allen and Feldman, in r²SCAN+rVV10 without spin, by our plane-wave PAW DFT code. That relaxed the cell's atoms again at its volume, to 0.003 eV/Å, and found its force constants by perturbation theory, at 300 eV and Γ. They were interpolated to 4×4×4 wavevectors, with the long-ranged forces of the Born charges. A mode's diffusivity sums its couplings to the others by the heat flux, and we gave that sum's delta function a Gaussian's standard deviation of 0.36 meV, which is four spacings of the lower half of the modes. The modes have Bose–Einstein statistics, and the structure is frozen at every temperature. Anharmonicity, the long free paths of sound waves, any electrons' heat and a film's interfaces are left out.", "known_error": "It usually reads low, and it failed its check on changes. For about 35 chalcogenide glasses and films at room temperature, it gave a median of about 0.75 of the measured value, and 0.6 to 1.15 for eight in ten. Most bulk selenides read about 0.7, as did Ge₂Sb₂Te₅, the best-measured film, while one laboratory's films and two Te-rich glasses mostly read high. It followed the changes among bulk Ge–Ga–Se glasses, but among like tellurides it did worse than assuming none. Other temperatures are unchecked, and many such glasses soften or crystallise below 600 K.", "at_300_k_w_per_m_k": 0.141, "along_x_y_and_z_at_300_k_w_per_m_k": [0.138, 0.159, 0.126], "by_temperature_w_per_m_k": {"100 K": 0.128, "150 K": 0.135, "200 K": 0.138, "250 K": 0.14, "300 K": 0.141, "400 K": 0.142, "500 K": 0.142, "600 K": 0.143}}, "dielectric_response": {"method": "Perturbation theory in r²SCAN+rVV10 by our DFT code, on one shifted k-point, with the ions' part from the harmonic modes at Γ. One soft mode can dominate that part in a cell.", "known_error": "These weren't checked against measurements, and defect levels in a quenched cell's gap can inflate them. In 99 chalcogenide cells the electronic constant was a median 6% above that of a method in VASP, and the static one 9%.", "electronic_dielectric_constant": 7.23, "static_dielectric_constant": 10.1, "mean_born_charges_e": {"Ge": 2.48, "Se": -0.84, "Te": 0.46}}, "run_times": ["r²SCAN+rVV10 relaxation, perturbation theory with a field and Allen–Feldman sums in our DFT code (100 atoms): 1,398 s on 16 vCPUs (AMD EPYC)."]}